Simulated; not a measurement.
{"formula": "Pd5Cu2Zn2", "space_group": "Cm", "property": "plasma frequency and Fermi velocity", "method": {"name": "r²SCAN", "program": "The DFT code and BoltzTraP2 26.3.1", "known_error": "In our tests on 28 metals, its plasma frequencies missed the measured ones by 13% in the median and were mostly too high, most of all in the magnets Fe and FeSn, at 1.7 and 2.6 times the measured."}, "notes": ["BoltzTraP2 interpolated the bands from 1214 irreducible k-points. The sums over the Fermi surface are at 300 K, without spin–orbit coupling. The plasma frequency is Drude's, unscreened. All electrons are taken to have one mean free path λ, which isn't calculated. Correlations that make electrons heavier are left out."], "structure": {"cell": {"a": 8.413, "b": 3.869, "c": 8.047, "beta": 107.67}, "sites": [["Pd", "2a", 0, 0, 0], ["Pd", "2a", 0.0123, 0, 0.3484], ["Pd", "2a", 0.3105, 0, 0.7849], ["Pd", "2a", 0.3479, 0, 0.4627], ["Pd", "2a", 0.6774, 0, 0.2234], ["Cu", "2a", 0.3424, 0, 0.1234], ["Cu", "2a", 0.9911, 0, 0.6756], ["Zn", "2a", 0.659, 0, 0.899], ["Zn", "2a", 0.6706, 0, 0.5553]], "relaxed_in": "r²SCAN", "starting_structure": "a calculated one from the Alexandria database"}, "values": {"plasma_frequency_eV": 4.94, "rms_fermi_velocity_1e5_m_per_s": 6.56, "resistivity_times_mean_free_path_1e-16_ohm_m2": 13.9, "lowest_plasma_frequency_eV": 4.3, "highest_plasma_frequency_eV": 5.56, "resistivity_times_mean_free_path_along_best_axis_1e-16_ohm_m2": 11.0, "resistivity_times_mean_free_path_along_worst_axis_1e-16_ohm_m2": 18.4}, "ground_state": {"method": "r²SCAN", "program": "dft", "energy_above_hull_meV_per_atom": 90, "magnetic_order": "none"}, "notes_on_the_results": {"notes": ["The plasma frequency is 5.56 eV at 9° from [10−1], 4.90 at 6° from [101] and 4.30 along b, with a root mean square of 4.94. On their own k-mesh, these sums have 0.30 states per eV and atom at the Fermi level.", "The resistivity times λ is 11.0 × 10⁻¹⁶ Ω m² at 2° from [10−1], 14.2 along [101] and 18.4 along b, with a harmonic mean of 13.9."]}, "run_times": {"this_property": ["r²SCAN single point with band energies, 6 runs (9 atoms, 384 k-points): from 17 s (bands at 164 k-points) to 37 s (bands at 518 k-points) on 16 vCPUs, summing to 2.7 min.", "BoltzTraP2, band interpolation and Boltzmann transport, 3 runs (9 atoms, 6 bands): from 10 s (518 irreducible k-points) to 12 s (1,214 irreducible k-points) on 4 vCPUs (AMD EPYC), summing to 33 s.", "Together these used 45 vCPU-minutes."]}}